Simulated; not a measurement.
{"formula": "AgBF4", "space_group": "Pnma", "property": "surface energy and band edges", "of": {"face": "(2 1 0)", "termination": "F, with F at 0.33 Å, F at 0.85 Å and AgBF at 0.97 Å beneath it as cut"}, "method": {"name": "r²SCAN on a slab, with HSE06 for the band edges that are marked so", "program": "dft", "known_error": "In our tests on ten faces, ionisation energies were on average 0.4 eV off in HSE06 and 0.8 in r²SCAN, and up to 1.1 and 1.7 too low (MgO), and seven faces' affinities 0.3 and 0.4 eV off on average, and up to 0.9 and 1.2; the surface energy is untested."}, "notes": ["The cut breaks 18.1 Ag–F (2.53 to 2.90 Å) bonds per nm², for the two new faces together.", "The slab is bare and stoichiometric. A learned potential (PET-OMat) chose its cut and starting positions, from which r²SCAN relaxed it, with its middle held. A reconstruction may have been missed.", "The remaining notes are on the crystal's structure and ground state.", "r²SCAN puts Cu's and Ag's filled d levels too high, so such a compound's gap is typically 1 to 2 eV too narrow, and can close."], "values": {"surface_energy_J_per_m2": 0.2, "ionisation_energy_eV": 7.93, "electron_affinity_eV": 4.23, "ionisation_energy_hse06_eV": 9.11, "electron_affinity_hse06_eV": 3.75, "gap_at_face_eV": 3.7, "tensile_surface_stress_averaged_over_directions_N_per_m": 0.6, "outer_atoms_move_out_from_slab_middle_A": {"F": 0.18}}, "structure": {"cell": {"a": 8.016, "b": 5.25, "c": 6.709}, "sites": [["Ag", "4c", 0.1791, 0.25, 0.1675], ["B", "4c", 0.0665, 0.25, 0.6847], ["F", "4c", 0.2008, 0.25, 0.5523], ["F", "4c", 0.4153, 0.25, 0.9164], ["F", "8d", 0.0768, 0.0321, 0.8076]], "relaxed_in": "r²SCAN", "starting_structure": "a measured one from the Crystallography Open Database", "slab": {"atoms": 144, "thickness_A": 19.1, "surface_cell": {"a": 6.71, "b": 13.21, "gamma": 90.0}}}, "ground_state": {"method": "r²SCAN", "program": "dft", "energy_above_hull_meV_per_atom": 0, "magnetic_order": "none"}, "run_times": {"this_property": ["The learned potential PET-OMat, first guess at the structure, which DFT may not use (24 atoms): 10 s on 4 vCPUs (AMD EPYC).", "The learned potential PET-OMat, screening and relaxations of candidate slabs, 3 runs (at most 128 atoms): from 3.6 min (1 face) to 14 min (12 faces) on 16 vCPUs (AMD EPYC), summing to 23 min.", "r²SCAN relaxation in a fixed cell, 8 runs (cell with vacuum): from 20 s (48 atoms, 8 k-points, 5 steps) to 1.7 min (144 atoms, 6 k-points, 8 steps) on 16 vCPUs, summing to 8.1 min.", "r²SCAN single point, 11 runs (cell with vacuum): from 11 s (48 atoms, 6 k-points) to 55 s (144 atoms, 6 k-points) on 16 vCPUs (AMD EPYC), summing to 4.3 min.", "r²SCAN single point, 4 runs: from 10 s (24 atoms, 36 k-points) to 22 s (48 atoms, 6 k-points, cell with vacuum) on 4 vCPUs (AMD EPYC), summing to 59 s.", "r²SCAN single point with band energies, 4 runs (cell with vacuum): from 40 s (72 atoms, 12 k-points, bands at 22 k-points) to 2.0 min (144 atoms, 6 k-points, bands at 14 k-points) on 16 vCPUs (AMD EPYC), summing to 5.0 min.", "r²SCAN single point with band energies, 2 runs (24 atoms, bands at 1 k-point): 9 s (24 k-points) and 10 s (36 k-points) on 4 vCPUs (AMD EPYC).", "HSE06 single point, 5 runs: from 14 s (24 atoms, 24 k-points) to 87 s (48 atoms, 6 k-points, cell with vacuum) on 16 vCPUs, summing to 5.0 min.", "Together these used 12 vCPU-hours.", "These runs were for 4 cuts of its faces together."]}}